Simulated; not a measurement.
{"formula": "K2SrZn2O4", "space_group": "C2/m", "property": "lattice thermal conductivity", "of": {"temperature_K": 600}, "method": {"name": "the phonons' Boltzmann equation with three-phonon, four-phonon and isotope scattering, and wave-like tunnelling between branches, on forces from r²SCAN", "program": "The DFT code, phono3py 4.13 and FourPhonon 1.3, with our own scripts for the force constants", "known_error": "In our tests near 300 K, some in PBEsol, crystals that were too anharmonic for this method or had imaginary modes came out at 0.3 to 4 times the measured value."}, "notes": ["The crystal is taken as perfectly ordered, and any mixing of its elements on one kind of site, as in a solid solution, would usually lower the conductivity, and greatly if their masses differ widely.", "An element's sites are numbered in the order in which the structure lists them.", "Wavevectors q are in the reciprocal axes of the conventional cell.", "The remaining notes are on the crystal's structure and ground state.", "The gap of an oxide of Zn, Cd, In or tetravalent Sn in r²SCAN is often half the real one."], "caution": "Some of these results are doubtful; see the notes after them.", "structure": {"cell": {"a": 12.295, "b": 3.605, "c": 9.029, "beta": 130.73}, "sites": [["K", "4i", 0.1657, 0, 0.7724], ["Sr", "2a", 0, 0, 0], ["Zn", "4i", 0.3604, 0, 0.6315], ["O", "4i", 0.2298, 0, 0.3507], ["O", "4i", 0.4461, 0, 0.1374]], "relaxed_in": "r²SCAN", "starting_structure": "a calculated one from the Alexandria database"}, "values": {"conductivity_W_per_m_K": null}, "ground_state": {"method": "r²SCAN", "program": "dft", "energy_above_hull_meV_per_atom": 9, "magnetic_order": "none"}, "notes_on_the_results": {"notes": ["The conductivity isn't settled, since in displacements as large as thermal motion's at 600 K the cubic forces are 32.8% of the harmonic ones, and we trust force constants of the lattice at rest only up to 30%. The fitted force constants give no imaginary phonon.", "Its phonons' widths are on average 12.1% of their frequencies, where we trust this perturbation theory only up to 8%. The solution itself came to 1.49 W/(m K), as a mean over directions. That and the figures below may be far off, and count as no values. In our tests, crystals that were too anharmonic mostly came out at 0.4 to 0.9 times their measured conductivities, but CuI at 4 times. The force constants were fitted to the forces in 158 randomly displaced supercells, with Born charges found by perturbation theory with r²SCAN.", "By direction, the solution came to 1.06 W/(m K) along a, 1.45 along b and 1.53 along c, and its principal values are 1.06, 1.45 and 1.95. The lowest lies 3° from a.", "The heat capacity is 2.37 MJ/(m³ K). In displacements as large as classical thermal motion's, the cubic forces are 33% of the harmonic ones. The strongest bonds set that figure, which says little of a loosely held atom. Over all the modes, most of which carry little heat, the phonons' widths are on average 12.1% of their frequencies. Four-phonon collisions make 21% of the scattering of those that carry the heat.", "Half of the heat is carried by phonons below 49 cm⁻¹, and nine tenths below 187, in a spectrum that reaches 615 and whose widest gap runs from 433 to 510. Half is carried by free paths of over 8.4 nm, in modes that hold 0.70% of the heat capacity. Half is carried by phonons that are faster than 2.7 km/s, and half by those that live longer than 3.1 ps. These medians follow whichever modes still carry the heat, so more scattering can raise them.", "By frequency, in steps of 50 cm⁻¹ from zero, the shares of the heat are 51, 26, 11, 3, 2, 1, 2 and 2%, with 3% above 400. By branch, counted from the lowest at each wavevector, the first 6 carry 31, 24, 18, 2, 2 and 2%, and the other 21 together 21%.", "These are the 8 modes with the largest shares of the heat on this mesh of 1,050 wavevectors, each with its number of equivalent wavevectors, its frequency, speed and lifetime, and their joint share: branch 1 at q = (1/5, 0, −1/7), ×2, 13 cm⁻¹, 3.8 km/s, 50 ps, 5.6%; branch 2 at q = (0, 0, 1/7), ×2, 22 cm⁻¹, 3.2 km/s, 33 ps, 3.0%; branch 2 at q = (1/5, 1/15, −1/7), ×4, 24 cm⁻¹, 2.9 km/s, 20 ps, 2.5%; branch 3 at q = (1/5, 0, −1/7), ×2, 27 cm⁻¹, 4.6 km/s, 15 ps, 2.5%; branch 1 at q = (1/5, 0, 0), ×2, 21 cm⁻¹, 3.5 km/s, 18 ps, 2.0%; branch 1 at q = (1/5, 1/15, −1/7), ×4, 21 cm⁻¹, 2.6 km/s, 19 ps, 1.8%; branch 2 at q = (0, 1/15, 0), ×2, 20 cm⁻¹, 3.1 km/s, 18 ps, 1.6%; branch 3 at q = (1/5, 1/15, 0), ×4, 46 cm⁻¹, 4.9 km/s, 4.2 ps, 1.5%. The modes nearest Γ also stand for the longer waves that the mesh misses, so their shares, and those of the lowest frequencies, depend on the mesh. The four-phonon rates are sampled at random, so the lifetime and share of a mode that is scattered mostly that way can be far off.", "It would be 22% higher without four-phonon scattering, the same with one isotope of each element, and 1% lower by relaxation times, which treat every collision as resisting the flow. Tunnelling between modes gives 27% of it, or 0.41 W/(m K), which is left out of the shares of the heat above. Our own correction for the longest sound waves, which phono3py's mesh samples poorly, gives 10% of the conductivity. In grains of 100 nm, whose walls scatter every phonon, it is 1.29 W/(m K), or 87% as much. That includes 0.41 W/(m K) of tunnelling, which was calculated again with the walls' scattering added to the modes' widths. Of the heat in those grains, tunnelling aside, half is carried below 58 cm⁻¹ and nine tenths below 223, and the lowest three branches carry 68%. With tunnelling, the conductivity within such a grain is 0.91 W/(m K) along a, 1.32 along b and 1.25 along c. Tunnelling isn't calculated again for the mean values without four-phonon scattering and with one isotope of each element, but is held at 0.41 W/(m K).", "By the fitted force constants, the lowest optical mode at Γ is 80 cm⁻¹, with 76% of its kinetic energy on K and 11% on Zn; and the lowest mode of the waves that double the cell, at q = (1, 0, 1/2), is 37 cm⁻¹, with 44% of its kinetic energy on Zn, 33% on Sr and 21% on O (11% on O1 and 10% on O2). Under 40 cm⁻¹ the fit can be off by tens of cm⁻¹, and can hide a weak instability. A mode can be low because its atoms are heavy, so these shares needn't show which atom is held most loosely.", "At 600 K its phonons are strongly damped. Heat then also shifts their frequencies, which is left out, and can change the value by a third or more.", "A separate calculation of its harmonic spectrum, by frozen waves, found no imaginary mode at its own wavevectors."]}, "run_times": {"this_property": ["Drawing of randomly displaced supercells: 2 s on 4 vCPUs (AMD EPYC).", "r²SCAN single point, 120 runs: from 10 s (27 atoms, 2×2×2 k-mesh) to 46 s (36 atoms, 8 k-points) on 4 vCPUs (Intel Xeon), summing to 39 min.", "r²SCAN single point, 42 runs (45 atoms): from 5 s to 15 s (both of those: 8 k-points) on 16 vCPUs, summing to 7.0 min.", "r²SCAN DFPT permittivity and Born charges with their ground state (9 atoms, 108 k-points, further k-points of its own for the field's response): 28 s on 4 vCPUs (Intel Xeon 6975P-C).", "phono3py and FourPhonon, phonon Boltzmann transport with three-phonon scattering and randomly sampled four-phonon processes, after a fit of force constants to given forces (9 atoms, 1,050 three-phonon q-points): 4.9 min on 16 vCPUs (AMD EPYC).", "Together these used 5.8 vCPU-hours."]}}